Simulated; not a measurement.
{"formula": "ScTa4C4", "space_group": "I4/m", "property": "surface energy and work function", "of": {"face": "(1 1 0)", "termination": "half a plane of Sc, with TaC at 1.02 Å beneath it as cut"}, "method": {"name": "r²SCAN on a slab", "program": "dft", "known_error": "In our r²SCAN tests, work functions were 0.2 eV too low on average and up to 0.7 (37 faces of 16 crystals), and five elements' mean surface energies within 21% of measurement; compounds' are untested."}, "notes": ["The surface stress is rough: in our test on one face of a metal, it went from 0.8 to 1.9 N/m with the mesh and the thickness.", "The cut leaves half of one plane on each side, and a face that ends in a whole plane can have very different values.", "The cut breaks 26.9 Sc–Ta (3.04 to 3.27 Å), 17.9 Ta–Ta (3.08 to 3.42 Å), 9.0 Sc–C (2.28 Å) and 9.0 Ta–C (2.21 Å) bonds per nm², for the two new faces together.", "The slab is bare and stoichiometric. A learned potential (PET-OMat) chose its cut and starting positions, from which r²SCAN relaxed it. A reconstruction may have been missed, and no other thickness was tried.", "The values leave out spin–orbit coupling."], "values": {"surface_energy_J_per_m2": 2.58, "work_function_eV": 3.02, "tensile_surface_stress_averaged_over_directions_N_per_m": 2.7, "outer_atoms_move_out_from_slab_middle_A": {"Sc": -0.02}}, "structure": {"cell": {"a": 7.144, "c": 4.418}, "sites": [["Sc", "2a", 0, 0, 0], ["Ta", "8h", 0.1822, 0.3841, 0], ["C", "8h", 0.0998, 0.6968, 0]], "relaxed_in": "r²SCAN", "starting_structure": "a calculated one from the Alexandria database", "slab": {"atoms": 54, "thickness_A": 15.2, "surface_cell": {"a": 4.42, "b": 10.1, "gamma": 90.0}}}, "ground_state": {"method": "r²SCAN", "program": "dft", "energy_above_hull_meV_per_atom": 0, "magnetic_order": "none"}, "notes_on_the_results": {"notes": ["Another cut of this face gives 2.5 J/m², as the mean of its two sides."]}, "run_times": {"this_property": ["The learned potential PET-OMat, first guess at the structure, which DFT may not use (9 atoms): 13 s on 4 vCPUs (AMD EPYC).", "The learned potential PET-OMat, screening and relaxations of candidate slabs, 4 runs (at most 112 atoms): from 24 s (1 face) to 3.9 min (14 faces) on 16 vCPUs (AMD EPYC), summing to 5.8 min.", "r²SCAN relaxation in a fixed cell, 2 runs (cell with vacuum, 6 steps): 55 s (27 atoms, 81 k-points) and 66 s (45 atoms, 36 k-points) on 16 vCPUs.", "r²SCAN single point, 2 runs (cell with vacuum): 48 s (45 atoms, 65 k-points) and 66 s (27 atoms, 169 k-points) on 16 vCPUs (AMD EPYC).", "r²SCAN single point, 2 runs (9 atoms): 50 s (13×13×13 k-mesh) and 70 s (1,885 k-points) on 4 vCPUs (Intel Xeon).", "r²SCAN relaxation in a fixed cell, 2 runs (cell with vacuum): 27 s (27 atoms, 49 k-points, 5 steps) and 1.8 min (54 atoms, 36 k-points, 6 steps) on 16 vCPUs (Intel Xeon).", "r²SCAN single point, 4 runs: from 37 s (9 atoms, 1,800 k-points) to 2.0 min (54 atoms, 78 k-points, cell with vacuum) on 16 vCPUs (Intel Xeon), summing to 4.6 min.", "Together these used 4.6 vCPU-hours.", "These runs were for 4 cuts of its faces together."]}}